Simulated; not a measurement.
{"formula": "BiSI", "space_group": "Pnma", "property": "relaxed structure and ground state", "method": {"name": "r²SCAN", "program": "dft", "spin_orbit_shift_from": {"band gap": "r²SCAN+SOC", "formation energy": "r²SCAN+SOC"}, "in_general": "The crystal is relaxed with density functional theory in a plane-wave PAW code, using r²SCAN, a meta-GGA functional, with spin. DFT starts from a learned potential's guess (PET-MAD or PET-OMat) where that lies near the starting structure, and from the starting structure too where the guess goes far. A few collinear magnetic orders are tried wherever a moment survives, and the relaxation keeps the starting symmetry unless such an order lowers it. All this is at 0 K, for perfectly ordered crystals, without zero-point energy, spin–orbit coupling, a Hubbard U or long-range dispersion forces."}, "values": {"volume_Å3_per_atom": 32.75, "density_g_per_cm3": 6.22, "formation_energy_eV_per_atom": -0.486, "cohesive_energy_eV_per_atom": 2.65, "band_gap_eV": 2.17, "least_direct_gap_eV": 2.19, "formation_energy_with_spin_orbit_eV_per_atom": -0.383, "band_gap_with_spin_orbit_eV": 1.32, "magnetic_order": "none"}, "structure": {"cell": {"a": 8.787, "b": 4.198, "c": 10.654}, "sites": [["Bi", "4c", 0.1186, 0.25, 0.1241], ["S", "4c", 0.3417, 0.25, 0.4585], ["I", "4c", 0.5152, 0.25, 0.8237]], "relaxed_in": "r²SCAN", "starting_structure": "a measured one from the Crystallography Open Database", "before_relaxation": {"space_group": "Pnma", "cell": {"a": 8.46, "b": 4.14, "c": 10.15}, "sites": [["Bi", "4c", 0.13, 0.25, 0.127], ["S", "4c", 0.325, 0.25, 0.46], ["I", "4c", 0.48, 0.25, 0.82]]}}, "measured": ["Measured at an unlisted temperature: a = 8.460 Å, b = 4.140 Å and c = 10.150 Å (Dönges, Zeitschrift für anorganische und allgemeine Chemie 263, 112, 1950; COD 1535800). The relaxed volume is 10.6% larger. In the measured cell, the relaxed fractional coordinates put every atom within 0.30 Å of its measured place. One Bi atom's 2 nearest I in the measured crystal lie at a mean of 3.00 Å, and in the relaxed one the same atoms lie at a mean of 3.21 Å. Either the calculation or the measurement may be at fault, since published coordinates are often much less sure than the cell."], "notes_on_the_results": {"notes": ["Relaxed BiSI: space group Pnma, 12 atoms in the primitive cell, 32.75 Å³ per atom, 6.22 g/cm³", "Neighbours: Bi has 3 S (1 at 2.59 and 2 at 2.76 Å) and 2 I at 3.21 Å. S has 3 Bi (1 at 2.59 and 2 at 2.76 Å). I has 2 Bi at 3.21 Å (82° apart). The shortest Bi–Bi distance is 3.97 Å.", "The strongest bonds, judged by their lengths, form chains, and the shortest contact between those is S–I at 3.69 Å.", "DFT ends in this structure both from the starting structure and from a learned potential's guess.", "Formation energy: −0.486 eV per atom, from rhombohedral Bi (space group R-3m), orthorhombic S₈ (space group Fddd) and solid I₂ (space group Cmce).", "Magnetism: no moments survive from a start with parallel spins.", "Band gap (r²SCAN): 2.17 eV, indirect, from a point near k = (0, 0.04, 0.38) to a point near k = (0.24, 0, 0.39). At their nearest, the two edges' k-points lie 0.18 Å⁻¹ apart. The least direct gap is 2.19 eV, at a point near k = (0.22, 0, 0.36). Here k is in the reciprocal axes of the conventional cell.", "Band gap in r²SCAN, with spin–orbit coupling: 1.32 eV, against 2.17 eV without it. With it the least direct gap is 1.40 eV.", "In r²SCAN the coupling raises the formation energy by 0.103 eV per atom, to −0.383."]}, "run_times": {"this_calculation": ["r²SCAN single point, 3 runs (12 atoms): from 9 s (16 k-points) to 20 s (36 k-points, spin-polarised) on 4 vCPUs (Intel Xeon), summing to 47 s.", "r²SCAN relaxation, 3 runs (12 atoms): from 15 s (16 k-points, 6 steps) to 53 s (36 k-points, 9 steps) on 4 vCPUs (Intel Xeon), summing to 87 s.", "r²SCAN relaxation (12 atoms, 108 k-points, 2 steps): 17 s on 16 vCPUs (Intel Xeon).", "r²SCAN single point with band energies (12 atoms, 36 k-points, bands at 68 k-points): 19 s on 16 vCPUs (Intel Xeon).", "r²SCAN single point with band energies, 2 runs (12 atoms, 36 k-points): 18 s (bands at 36 k-points) and 21 s (bands at 37 k-points) on 4 vCPUs (Intel Xeon).", "r²SCAN+SOC single point with band energies, 2 runs (12 atoms, 16 k-points): 11 s (with a search for the band edges over many further k-points) and 24 s (bands at 18 k-points) on 16 vCPUs.", "Together these used 30 vCPU-minutes."]}}